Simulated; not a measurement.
{"formula": "InCrCl2F", "space_group": "P4/mmm", "property": "effective masses", "method": {"name": "r²SCAN+U without spin–orbit coupling or phonons, as the bare bands' conductivity masses, averaged over each edge's carriers at 300 K", "program": "The DFT code and BoltzTraP2 26.3.1", "known_error": "We have no test on magnets, whose masses depend strongly on the functional and the U."}, "notes": ["A carrier's mass is the harmonic mean over directions.", "The distance to the next band is the least at one k-point, among the states within 0.1 eV of the edge.", "Spin–orbit coupling on its heavy atoms can change the masses markedly.", "The moments are held in their order, which a real crystal may have lost at 300 K. Another order, even of nearly the same energy, can halve or double a heavy mass.", "Values are capped at 50 mₑ. A heavier mass is only rough, and the interpolation's noise can make it far too light.", "These masses can depend strongly on the U, and with the same U two codes differed by a quarter in one of our tests. Real carriers in such a crystal may hop as small polarons, which are left out.", "The remaining notes are on the crystal's structure and ground state.", "In our tests on five chlorides and bromides, the gap in r²SCAN with a U was up to 1.5 eV too narrow. We have tested no fluoride, whose gap may be several eV too narrow.", "r²SCAN+U can choose the wrong magnetic order, or give one to a crystal that really has none."], "caution": "Some of these results are doubtful; see the notes after them.", "values": {"electron_mass_mₑ": 0.79, "electron_masses_by_direction_mₑ": {"in the ab plane": 0.55, "along c": 7.5}, "electron_density_of_states_mass_mₑ": 1.1, "effective_density_of_conduction_states_at_300_K_per_cm3": 3.1e+19, "distance_to_the_next_conduction_band_of_its_spin_eV": 0.48, "hole_mass_mₑ": 0.68, "hole_masses_by_direction_mₑ": {"in the ab plane": 0.45, "along c": "over 50"}, "hole_density_of_states_mass_mₑ": 1.8, "effective_density_of_valence_states_at_300_K_per_cm3": 6.1e+19, "distance_to_the_next_valence_band_of_its_spin_eV": 1.03}, "structure": {"cell": {"a": 5.218, "c": 3.917}, "sites": [["In", "1a", 0, 0, 0], ["Cr", "1d", 0.5, 0.5, 0.5], ["Cl", "2e", 0, 0.5, 0.5], ["F", "1c", 0.5, 0.5, 0]], "relaxed_in": "r²SCAN+U (U = 1 eV on Cr)", "starting_structure": "a calculated one from the Alexandria database"}, "ground_state": {"method": "r²SCAN+U", "program": "dft", "energy_above_hull_meV_per_atom": 23, "magnetic_order": "antiferromagnetic"}, "notes_on_the_results": {"notes": ["Holes: 0.45 mₑ in the ab plane and over 43000 along c, with a harmonic mean of 0.68. Their density-of-states mass, with all bands and valleys, is 1.81 mₑ. At the edge's own wavevector, the next band of its spin lies 1.04 eV lower. Among the states within 0.1 eV of the edge, that vertical distance falls to about 1.03 eV.", "The gap of these bands, 0.13 eV, is well under HSE06's, 1.37, but HSE06 can overstate the gaps of such compounds, so either may be the nearer.", "The real crystal may be a metal, without these band edges.", "The magnetic cell is twice as large as the crystal's primitive cell. That folds the bands, so the next band can be the same one, brought from another wavevector."]}, "run_times": {"this_property": ["r²SCAN+U single point with band energies, 6 runs (10 atoms, 392 k-points, spin-polarised): from 6 s (bands at 39 k-points) to 33 s (bands at 246 k-points) on 16 vCPUs, summing to 1.8 min.", "BoltzTraP2, band interpolation and Boltzmann transport (10 atoms, 6 bands, 447 irreducible k-points): 11 s on 4 vCPUs (AMD EPYC).", "Together these used 30 vCPU-minutes."]}}